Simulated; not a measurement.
{"material": "amorphous As₅Se₈₆Te₉", "nominal_atomic_percent": {"As": 5.0, "Se": 86.0, "Te": 9.0}, "how_its_cells_were_made": "A learned potential (a NEP) cooled 6 melts of about 100 atoms (starting temperature 1200 K) at 0.7 K/ps, under 0.3 GPa, and another, PET-MAD, annealed them. VASP, in r²SCAN+rVV10 without spin, then relaxed each glass's atoms and volume at 0 K. The melts were cooled under a load, which was chosen to bring six trial glasses near their measured densities. So fast a quench leaves more disorder than a real glass has, and the composition may really crystallise or unmix.", "cell": "Number 6 of 6. One cell's values scatter about the glass's.", "atoms_in_the_cell": {"As": 6, "Se": 87, "Te": 9}, "structure": {"method": "A learned potential's quench, last relaxed in r²SCAN+rVV10 by our DFT code.", "cubic_cell_side_angstrom": 14.742, "positions_angstrom": {"As": [[10.24, 6.82, 10.28], [5.98, 11.96, 10.26], [14.31, 2.1, 11.15], [0.75, 14.19, 12.89], [12.88, 10.31, 13.5], [3.77, 7.48, 13.85]], "Se": [[11.92, 5.78, 0.93], [3.29, 6.91, 6.19], [9.79, 12.58, 5.4], [1.09, 5.57, 9.48], [2.88, 13.82, 13.99], [9.93, 1.7, 4.32], [0.01, 14.08, 4.8], [10.73, 1.91, 1.97], [8.35, 1.68, 7.31], [12.79, 8.36, 12.07], [4.16, 10.51, 4.42], [4.87, 2.04, 11.97], [3.78, 10.64, 0.91], [13.77, 12.68, 6.49], [1.5, 0.68, 10.97], [9.15, 6.28, 8.15], [10.46, 10.86, 3.99], [4.37, 7.47, 9.17], [7.23, 14.34, 7.09], [1.37, 7.17, 13.46], [6.92, 11.16, 6.49], [0.53, 4.07, 12.2], [11.28, 13.0, 0.8], [14.2, 2.7, 8.82], [11.52, 9.47, 5.65], [1.32, 3.99, 4.64], [7.32, 10.21, 2.0], [12.59, 6.1, 9.73], [4.8, 10.18, 6.69], [0.62, 11.97, 11.93], [14.68, 9.45, 3.81], [6.05, 10.94, 0.19], [9.19, 7.2, 2.42], [14.13, 6.01, 1.71], [9.68, 4.74, 11.4], [12.77, 8.15, 4.18], [6.22, 5.38, 11.48], [10.54, 0.18, 12.39], [6.28, 4.73, 3.67], [13.01, 12.05, 11.78], [8.58, 9.91, 9.49], [0.07, 8.82, 11.02], [9.99, 13.25, 8.79], [5.0, 10.26, 11.69], [6.99, 7.81, 1.89], [12.79, 0.79, 8.69], [10.38, 4.34, 7.64], [3.44, 9.42, 10.13], [7.6, 12.54, 11.96], [2.12, 11.5, 4.76], [4.67, 5.34, 14.51], [0.38, 2.97, 14.29], [5.68, 0.99, 3.78], [9.0, 7.13, 4.76], [8.01, 4.59, 0.0], [4.12, 13.45, 10.62], [2.57, 2.42, 0.16], [2.29, 13.89, 5.24], [7.37, 7.32, 10.92], [8.27, 13.25, 2.43], [14.02, 9.77, 8.91], [11.83, 3.83, 14.33], [6.38, 1.35, 13.63], [11.93, 4.29, 12.04], [0.5, 11.62, 0.83], [3.85, 5.8, 10.7], [3.01, 2.55, 5.44], [3.28, 4.32, 1.37], [7.67, 8.48, 12.98], [3.35, 3.19, 7.66], [5.24, 0.11, 5.95], [14.27, 13.71, 8.51], [3.81, 8.35, 1.35], [8.35, 9.44, 7.2], [5.39, 4.39, 7.45], [5.24, 0.74, 10.03], [12.03, 5.17, 6.21], [9.81, 7.9, 13.83], [8.42, 2.56, 13.62], [9.23, 13.84, 0.25], [0.3, 7.9, 0.67], [12.64, 7.07, 7.61], [10.62, 10.06, 14.38], [8.08, 4.99, 5.17], [13.67, 11.18, 2.45], [1.08, 9.13, 7.62], [10.55, 11.21, 9.7]], "Te": [[5.81, 13.74, 2.21], [1.9, 13.75, 1.6], [11.34, 14.68, 5.35], [7.4, 3.15, 2.08], [2.38, 6.21, 3.91], [0.86, 6.52, 7.23], [7.06, 3.19, 8.94], [12.65, 0.44, 1.6], [8.76, 14.56, 10.82]]}}, "density": {"method": "The volume that VASP's r²SCAN+rVV10 gave after the learned potential's quench.", "known_error": "It was about 4% under the measured density in 32 chalcogenide glasses and films.", "g_per_cm3": 4.39}, "thermal_conductivity": {"method": "Calculated by the harmonic theory of Allen and Feldman, in r²SCAN+rVV10 without spin, by our plane-wave PAW DFT code. That relaxed the cell's atoms again at its volume, to 0.003 eV/Å, and found its force constants by perturbation theory, at 300 eV and Γ. They were interpolated to 4×4×4 wavevectors, with the long-ranged forces of the Born charges. A mode's diffusivity sums its couplings to the others by the heat flux, and we gave that sum's delta function a Gaussian's standard deviation of 0.32 meV, which is four spacings of the lower half of the modes. The modes have Bose–Einstein statistics, and the structure is frozen at every temperature. Anharmonicity, the long free paths of sound waves, any electrons' heat and a film's interfaces are left out.", "known_error": "It usually reads low, and it failed its check on changes. For about 35 chalcogenide glasses and films at room temperature, it gave a median of about 0.75 of the measured value, and 0.6 to 1.15 for eight in ten. Most bulk selenides read about 0.7, as did Ge₂Sb₂Te₅, the best-measured film, while one laboratory's films and two Te-rich glasses mostly read high. It followed the changes among bulk Ge–Ga–Se glasses, but among like tellurides it did worse than assuming none. Other temperatures are unchecked, and many such glasses soften or crystallise below 600 K.", "cautions": ["Some of these results are doubtful; see the notes after them."], "at_300_k_w_per_m_k": 0.13, "along_x_y_and_z_at_300_k_w_per_m_k": [0.127, 0.134, 0.129], "by_temperature_w_per_m_k": {"100 K": 0.122, "150 K": 0.126, "200 K": 0.128, "250 K": 0.129, "300 K": 0.13, "400 K": 0.13, "500 K": 0.131, "600 K": 0.131}, "notes_on_the_results": {"cautions": ["In this cell, some interpolated modes away from Γ are imaginary, and are left out."]}}, "dielectric_response": {"method": "Perturbation theory in r²SCAN+rVV10 by our DFT code, on one shifted k-point, with the ions' part from the harmonic modes at Γ. One soft mode can dominate that part in a cell.", "known_error": "These weren't checked against measurements, and defect levels in a quenched cell's gap can inflate them. In 99 chalcogenide cells the electronic constant was a median 6% above that of a method in VASP, and the static one 9%. In this cell, the program warned that the k-points may be too few for this response.", "electronic_dielectric_constant": 8.31, "static_dielectric_constant": 11.0, "mean_born_charges_e": {"As": 1.62, "Se": -0.21, "Te": 0.95}}, "run_times": ["r²SCAN+rVV10 relaxation, perturbation theory with a field and Allen–Feldman sums in our DFT code (102 atoms): 3,248 s on 16 vCPUs (AMD EPYC)."]}